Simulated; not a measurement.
{"formula": "Ca2MgZn3In4", "space_group": "P-4m2", "property": "plasma frequency and Fermi velocity", "method": {"name": "r²SCAN", "program": "The DFT code and BoltzTraP2 26.3.1", "known_error": "In our tests on 28 metals, its plasma frequencies missed the measured ones by 13% in the median and were mostly too high, most of all in the magnets Fe and FeSn, at 1.7 and 2.6 times the measured."}, "notes": ["BoltzTraP2 interpolated the bands from 1496 irreducible k-points. The sums over the Fermi surface are at 300 K, without spin–orbit coupling. The plasma frequency is Drude's, unscreened. All electrons are taken to have one mean free path λ, which isn't calculated. Correlations that make electrons heavier are left out."], "values": {"plasma_frequency_eV": 5.39, "rms_fermi_velocity_1e5_m_per_s": 8.3, "resistivity_times_mean_free_path_1e-16_ohm_m2": 14.9, "lowest_plasma_frequency_eV": 3.75, "highest_plasma_frequency_eV": 6.04, "resistivity_times_mean_free_path_along_best_axis_1e-16_ohm_m2": 12.2, "resistivity_times_mean_free_path_along_worst_axis_1e-16_ohm_m2": 26.8}, "structure": {"cell": {"a": 4.362, "c": 12.234}, "sites": [["Ca", "2g", 0, 0.5, 0.2612], ["Mg", "1a", 0, 0, 0], ["Zn", "1b", 0.5, 0.5, 0], ["Zn", "2g", 0, 0.5, 0.6411], ["In", "1c", 0.5, 0.5, 0.5], ["In", "1d", 0, 0, 0.5], ["In", "2g", 0, 0.5, 0.8536]], "relaxed_in": "r²SCAN", "starting_structure": "a calculated one from the Alexandria database"}, "ground_state": {"method": "r²SCAN", "program": "dft", "energy_above_hull_meV_per_atom": 88, "magnetic_order": "none"}, "notes_on_the_results": {"notes": ["The plasma frequency is 6.04 eV in the ab plane and 3.75 along c, with a root mean square of 5.39. On their own k-mesh, these sums have 0.37 states per eV and atom at the Fermi level.", "The resistivity times λ is 12.2 × 10⁻¹⁶ Ω m² in the ab plane and 26.8 along c, with a harmonic mean of 14.9."]}, "run_times": {"this_property": ["r²SCAN single point with band energies (10 atoms, 196 k-points, bands at 45 k-points): 42 s on 4 vCPUs (Intel Xeon).", "r²SCAN single point with band energies, 8 runs (10 atoms, 196 k-points): from 11 s (bands at 105 k-points) to 65 s (bands at 1,496 k-points) on 16 vCPUs, summing to 3.7 min.", "BoltzTraP2, band interpolation and Boltzmann transport, 5 runs (10 atoms, 7 bands): from 10 s (45 irreducible k-points) to 23 s (1,496 irreducible k-points) on 4 vCPUs (Intel Xeon), summing to 67 s.", "Together these used 66 vCPU-minutes."]}}